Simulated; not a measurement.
{"material": "amorphous Si₀.₈La₀.₂O₁.₁₆N₀.₅ on Si", "family": "amorphous insulators on silicon, germanium and other cubic channels", "design": {"channel": "Si", "host": "Si", "guest": "La", "share": 0.2, "nitrogen": 0.3}, "what": "one periodic stack of amorphous Si₀.₈La₀.₂O₁.₁₆N₀.₅ and Si(001), with two interfaces", "formula": "La10N28O67Si127", "method": "A stack is periodic, with two abrupt interfaces on Si(001), and has no native oxide, interlayer, hydrogen or fixed charge. The insulator has just enough extra anions to take the electrons of the faces' cut bonds. The insulator was melted and quenched between the faces by the learned potential PET-MAD, with every mass set to 25 u, under restraints that keep the channel whole, its back bonds free of anions, the anions apart and the film unpolarised. Then r²SCAN relaxed it for up to about eight steps at one k-point, with the channel's inner planes held, and lined up the two sides by the potentials at their atoms. The insulator's edges are medians over 6 cells of the glass alone, which PET-MAD quenched and r²SCAN relaxed. They are from PBE0 with 1/ε∞ of exact exchange, in one snapshot of PET-MAD's zero-point and 300 K vibrations. The channel's edges are HSE06's at r²SCAN's lattice, with the valence edge raised as spin–orbit coupling raises r²SCAN's. The code is our DFT code, but for the channel's lattice and spin–orbit shift and the glass's ε∞, which are VASP's.", "check_against_measurements": {"summary": "This method failed its check, against internal photoemission from one group on 12 channels and photoemission from seven groups on silicon. Between channels, a change in the insulator's conduction edge over the channel's valence edge was 0.68 eV off (root mean square), where 0.5 was allowed and predicting no change gives 0.70. A change of insulator was 0.69 eV off for electrons, against 0.64, and 0.87 for holes, against 0.92. Without silica, both were about twice as far off as predicting no change. Against internal photoemission, the conduction edges of insulators other than silica lay 0.5 eV too low on silicon, on average, and 0.5 eV too high on germanium. Barriers for holes were 0.7 eV too high on average, and Al₂O₃'s and HfO₂'s on silicon 0.9 to 2.3 eV too high. Nine of the alloy channels weren't compared, SiGe among them. The channel's gap, which the barrier for electrons subtracts, is unchecked, as are the density, the permittivity and the bonds.", "properties": {}}, "caveats": ["The potential feels no long-range field, and it sets where the ions near the interface end up, and so the interface's dipole. Melting eight pairs again in r²SCAN moved their mean barriers by up to 0.7 eV, and the standard errors leave that out.", "A stack has a gap if r²SCAN gives it over 0.3 eV at its one k-point. The others are averaged in, and the mean is unsound if they are the majority.", "By our own rule, a cell is partly crystallised if its cations' strongest Bragg peak is over half a perfect crystal's. Glassy ones have 0.15 to 0.4 of it, and some lie between.", "The hybrid's gaps of these glasses can miss those of real films by about 2 eV either way. Silica's is 9.9 eV against a measured 8.9 (Afanas'ev and Stesmans, 2000)."], "against_photoemission": "This very pair wasn't compared. In the check's Si₀.₅₇Hf₀.₄₃O₁.₂₆N₀.₄₉ on Si, the insulator's conduction edge over the channel's valence edge is 0.38 eV above one group's measured value, and the barrier for holes is 0.60 eV above one group's measured value. Nitrogen moves the valence edge, and this design may miss by another amount.", "this_stack": {"electron_barrier_ev": 2.507, "hole_barrier_ev": 2.452, "r2scan_gap_at_one_k_point_ev": 0.053}, "mean_of_all_stacks": {"electron_barrier_ev": 1.963, "hole_barrier_ev": 2.996, "percent_with_a_gap": 70.0}, "partly_crystallised": false, "strongest_bragg_peak_of_the_cations": 0.229, "mean_atom_of_the_channel_faces": {"bonds_to_insulator_anions": 1.875, "bonds_to_insulator_cations": 0.125, "bonds_along_the_face": 0.125, "share_with_under_four_bonds": 0.0}, "largest_force_left_ev_angstrom": 0.181, "quench_ps": 13.8, "structure_from_learned_potential": {"lattice_angstrom": [[10.88, 0.0, 0.0], [0.0, 10.88, 0.0], [0.0, 0.0, 32.699]], "sites_fractional": [["Si", 0.013, 0.0009, 0.4198], ["Si", 0.2993, 0.2921, 0.4118], ["Si", 0.0041, 0.477, 0.4228], ["Si", 0.2798, 0.7645, 0.4189], ["Si", 0.4732, 0.988, 0.4262], ["Si", 0.7684, 0.2736, 0.4114], ["Si", 0.5037, 0.5134, 0.407], ["Si", 0.6967, 0.7039, 0.4242], ["Si", 0.1352, 0.3804, 0.3755], ["Si", 0.3866, 0.1265, 0.3756], ["Si", 0.1379, 0.8796, 0.3773], ["Si", 0.3738, 0.6357, 0.3696], ["Si", 0.6317, 0.3813, 0.3692], ["Si", 0.8774, 0.1177, 0.377], ["Si", 0.6206, 0.8736, 0.382], ["Si", 0.8766, 0.6278, 0.3834], ["Si", 0.0024, 0.2489, 0.335], ["Si", 0.2547, 0.0051, 0.3335], ["Si", 0.0011, 0.7528, 0.3373], ["Si", 0.2503, 0.5042, 0.3314], ["Si", 0.5045, 0.2504, 0.3317], ["Si", 0.747, 0.9954, 0.336], ["Si", 0.506, 0.7592, 0.3327], ["Si", 0.7622, 0.5094, 0.333], ["Si", 0.125, 0.125, 0.2911], ["Si", 0.375, 0.375, 0.2911], ["Si", 0.125, 0.625, 0.2911], ["Si", 0.375, 0.875, 0.2911], ["Si", 0.625, 0.125, 0.2911], ["Si", 0.875, 0.375, 0.2911], ["Si", 0.625, 0.625, 0.2911], ["Si", 0.875, 0.875, 0.2911], ["Si", 0.0, 0.0, 0.2495], ["Si", 0.25, 0.25, 0.2495], ["Si", 0.0, 0.5, 0.2495], ["Si", 0.25, 0.75, 0.2495], ["Si", 0.5, 0.0, 0.2495], ["Si", 0.75, 0.25, 0.2495], ["Si", 0.5, 0.5, 0.2495], ["Si", 0.75, 0.75, 0.2495], ["Si", 0.125, 0.375, 0.2079], ["Si", 0.375, 0.125, 0.2079], ["Si", 0.125, 0.875, 0.2079], ["Si", 0.375, 0.625, 0.2079], ["Si", 0.625, 0.375, 0.2079], ["Si", 0.875, 0.125, 0.2079], ["Si", 0.625, 0.875, 0.2079], ["Si", 0.875, 0.625, 0.2079], ["Si", 0.0, 0.25, 0.1664], ["Si", 0.25, 0.0, 0.1664], ["Si", 0.0, 0.75, 0.1664], ["Si", 0.25, 0.5, 0.1664], ["Si", 0.5, 0.25, 0.1664], ["Si", 0.75, 0.0, 0.1664], ["Si", 0.5, 0.75, 0.1664], ["Si", 0.75, 0.5, 0.1664], ["Si", 0.125, 0.125, 0.1248], ["Si", 0.375, 0.375, 0.1248], ["Si", 0.125, 0.625, 0.1248], ["Si", 0.375, 0.875, 0.1248], ["Si", 0.625, 0.125, 0.1248], ["Si", 0.875, 0.375, 0.1248], ["Si", 0.625, 0.625, 0.1248], ["Si", 0.875, 0.875, 0.1248], ["Si", 0.0015, 0.9977, 0.0841], ["Si", 0.2479, 0.2491, 0.0837], ["Si", 0.9995, 0.5002, 0.0836], ["Si", 0.2491, 0.7514, 0.083], ["Si", 0.4992, 0.0037, 0.0811], ["Si", 0.746, 0.2498, 0.0819], ["Si", 0.501, 0.4989, 0.0858], ["Si", 0.7463, 0.7568, 0.0851], ["Si", 0.1195, 0.371, 0.042], ["Si", 0.372, 0.1303, 0.0396], ["Si", 0.1265, 0.877, 0.0412], ["Si", 0.3793, 0.6232, 0.0449], ["Si", 0.6172, 0.3776, 0.0417], ["Si", 0.8758, 0.121, 0.043], ["Si", 0.6261, 0.8761, 0.0404], ["Si", 0.8754, 0.6341, 0.0468], ["Si", 0.0248, 0.2142, 0.0018], ["Si", 0.2383, 0.0119, 0.9973], ["Si", 0.9793, 0.7677, 0.0018], ["Si", 0.276, 0.4724, 0.0073], ["Si", 0.4365, 0.3142, 0.0048], ["Si", 0.7747, 0.9809, 0.9993], ["Si", 0.5315, 0.7147, 0.0029], ["Si", 0.7458, 0.5163, 0.0072], ["La", 0.3859, 0.8288, 0.9085], ["O", 0.0276, 0.4314, 0.5632], ["N", 0.3113, 0.8067, 0.7031], ["O", 0.5898, 0.4481, 0.8178], ["O", 0.9021, 0.357, 0.6293], ["Si", 0.8988, 0.8459, 0.8445], ["N", 0.0694, 0.0485, 0.6914], ["O", 0.2954, 0.5098, 0.5178], ["N", 0.2564, 0.9191, 0.7814], ["O", 0.2547, 0.0343, 0.5021], ["O", 0.6288, 0.0095, 0.7863], ["Si", 0.1227, 0.9302, 0.8103], ["Si", 0.5273, 0.2893, 0.6457], ["O", 0.0235, 0.2457, 0.7505], ["O", 0.636, 0.9667, 0.6019], ["N", 0.1221, 0.2394, 0.5228], ["O", 0.6151, 0.8848, 0.7157], ["O", 0.959, 0.2352, 0.9577], ["Si", 0.5417, 0.9332, 0.7546], ["N", 0.4914, 0.0668, 0.4702], ["Si", 0.4311, 0.2532, 0.9097], ["N", 0.8501, 0.9798, 0.8236], ["O", 0.2916, 0.9498, 0.9572], ["O", 0.045, 0.0241, 0.7784], ["O", 0.7042, 0.7918, 0.9188], ["N", 0.5795, 0.6075, 0.4409], ["O", 0.2727, 0.3959, 0.6326], ["Si", 0.8466, 0.3328, 0.9478], ["O", 0.0715, 0.0988, 0.4532], ["O", 0.7967, 0.5163, 0.491], ["La", 0.5059, 0.2969, 0.4868], ["Si", 0.2037, 0.5556, 0.4832], ["O", 0.4124, 0.8993, 0.6223], ["O", 0.0249, 0.8808, 0.632], ["Si", 0.7224, 0.5489, 0.5328], ["N", 0.8736, 0.866, 0.9798], ["O", 0.4507, 0.9484, 0.5438], ["N", 0.8509, 0.4482, 0.9794], ["O", 0.4364, 0.0404, 0.742], ["O", 0.222, 0.6973, 0.9058], ["N", 0.7908, 0.7346, 0.8431], ["Si", 0.293, 0.6863, 0.6707], ["O", 0.4664, 0.8181, 0.7728], ["N", 0.0487, 0.6166, 0.7536], ["O", 0.2211, 0.1578, 0.7512], ["Si", 0.6294, 0.386, 0.5689], ["La", 0.2555, 0.2551, 0.5852], ["O", 0.8178, 0.9833, 0.7365], ["Si", 0.7639, 0.8632, 0.712], ["N", 0.8177, 0.735, 0.7346], ["O", 0.5246, 0.7476, 0.5701], ["O", 0.9829, 0.677, 0.6749], ["Si", 0.9144, 0.4991, 0.8853], ["O", 0.9362, 0.5025, 0.837], ["La", 0.821, 0.1315, 0.5396], ["O", 0.0537, 0.6944, 0.9663], ["O", 0.187, 0.7114, 0.6351], ["Si", 0.8628, 0.2792, 0.7463], ["N", 0.0467, 0.8111, 0.8292], ["O", 0.269, 0.2411, 0.4581], ["Si", 0.7073, 0.6812, 0.8836], ["N", 0.0731, 0.4738, 0.4761], ["Si", 0.774, 0.9522, 0.6209], ["N", 0.7982, 0.1925, 0.7841], ["Si", 0.8122, 0.377, 0.4737], ["O", 0.1323, 0.1169, 0.9904], ["N", 0.257, 0.5512, 0.6978], ["Si", 0.8754, 0.746, 0.5626], ["O", 0.9435, 0.7841, 0.5198], ["O", 0.4705, 0.3862, 0.6798], ["O", 0.2246, 0.5212, 0.9627], ["O", 0.6551, 0.2503, 0.5502], ["O", 0.4356, 0.1747, 0.6416], ["La", 0.9399, 0.151, 0.8548], ["O", 0.6384, 0.6149, 0.9919], ["Si", 0.1913, 0.5576, 0.7437], ["Si", 0.0761, 0.1, 0.7371], ["O", 0.675, 0.2528, 0.6494], ["O", 0.8365, 0.4197, 0.7522], ["N", 0.2025, 0.4324, 0.773], ["Si", 0.3211, 0.0598, 0.7734], ["Si", 0.8245, 0.2383, 0.6506], ["O", 0.8426, 0.8776, 0.5841], ["Si", 0.3543, 0.4741, 0.6639], ["O", 0.5038, 0.3571, 0.8806], ["N", 0.7364, 0.0192, 0.9484], ["Si", 0.7844, 0.0347, 0.7822], ["N", 0.5638, 0.6306, 0.8767], ["Si", 0.1755, 0.1507, 0.4845], ["O", 0.9001, 0.3167, 0.5094], ["Si", 0.9543, 0.6805, 0.7224], ["Si", 0.5084, 0.8855, 0.5856], ["Si", 0.8113, 0.8876, 0.931], ["O", 0.5303, 0.1337, 0.9116], ["O", 0.8849, 0.3567, 0.899], ["N", 0.8859, 0.3761, 0.4285], ["N", 0.5784, 0.4871, 0.5315], ["Si", 0.499, 0.5052, 0.8558], ["O", 0.8014, 0.5762, 0.9037], ["Si", 0.0398, 0.7305, 0.633], ["La", 0.4572, 0.6709, 0.5107], ["O", 0.3824, 0.8665, 0.4361], ["La", 0.7706, 0.5785, 0.7924], ["O", 0.4641, 0.7594, 0.9626], ["O", 0.5271, 0.3742, 0.6043], ["O", 0.0498, 0.5369, 0.905], ["O", 0.1382, 0.0927, 0.6168], ["La", 0.3141, 0.0091, 0.6652], ["N", 0.7076, 0.2687, 0.4615], ["O", 0.2752, 0.6645, 0.7722], ["O", 0.3624, 0.1349, 0.8144], ["N", 0.8683, 0.0898, 0.6283], ["O", 0.4042, 0.6102, 0.6471], ["O", 0.4415, 0.3065, 0.9556], ["O", 0.955, 0.8867, 0.4461], ["Si", 0.3242, 0.7952, 0.7541], ["O", 0.9109, 0.9021, 0.8947], ["O", 0.8543, 0.2326, 0.6991], ["N", 0.77, 0.4634, 0.5746], ["Si", 0.0414, 0.3677, 0.5169], ["N", 0.2464, 0.6808, 0.461], ["O", 0.7147, 0.2601, 0.9486], ["O", 0.3549, 0.5258, 0.8479], ["N", 0.3001, 0.2008, 0.8936], ["La", 0.597, 0.2379, 0.8244], ["Si", 0.4029, 0.0522, 0.5124], ["O", 0.7313, 0.1627, 0.8754], ["O", 0.7474, 0.6887, 0.5458], ["O", 0.784, 0.8762, 0.6631], ["Si", 0.8631, 0.8535, 0.4831], ["Si", 0.1464, 0.2993, 0.7809], ["O", 0.7543, 0.7655, 0.4661], ["Si", 0.9136, 0.4736, 0.5939], ["O", 0.4034, 0.1848, 0.5368], ["O", 0.4026, 0.4033, 0.4279], ["Si", 0.0257, 0.0305, 0.6423], ["Si", 0.6776, 0.1406, 0.9213], ["O", 0.8032, 0.9768, 0.5008], ["N", 0.9499, 0.6461, 0.597], ["Si", 0.1398, 0.6148, 0.936], ["La", 0.1584, 0.589, 0.8343], ["O", 0.1687, 0.0231, 0.8493], ["Si", 0.2428, 0.161, 0.85], ["N", 0.1317, 0.2493, 0.8282]]}, "structure_after_r2scan": {"lattice_angstrom": [[10.88, 0.0, 0.0], [0.0, 10.88, 0.0], [0.0, 0.0, 32.699]], "sites_fractional": [["Si", 0.0137, 0.9973, 0.419], ["Si", 0.3023, 0.2916, 0.4113], ["Si", 0.0039, 0.4739, 0.4221], ["Si", 0.2773, 0.7611, 0.4163], ["Si", 0.4734, 0.9835, 0.4218], ["Si", 0.7691, 0.2737, 0.4086], ["Si", 0.5061, 0.5099, 0.406], ["Si", 0.698, 0.7059, 0.4234], ["Si", 0.1363, 0.3785, 0.3748], ["Si", 0.3862, 0.1267, 0.3735], ["Si", 0.1358, 0.8772, 0.3758], ["Si", 0.3735, 0.6319, 0.3686], ["Si", 0.6329, 0.3801, 0.3669], ["Si", 0.8783, 0.115, 0.3765], ["Si", 0.6223, 0.872, 0.3794], ["Si", 0.8787, 0.6282, 0.383], ["Si", 0.0024, 0.2478, 0.3349], ["Si", 0.2534, 0.0039, 0.3331], ["Si", 0.9999, 0.7519, 0.3364], ["Si", 0.2501, 0.5024, 0.3309], ["Si", 0.5041, 0.2508, 0.3307], ["Si", 0.7479, 0.9953, 0.335], ["Si", 0.5048, 0.7569, 0.3322], ["Si", 0.7629, 0.5115, 0.3328], ["Si", 0.125, 0.125, 0.2911], ["Si", 0.375, 0.375, 0.2911], ["Si", 0.125, 0.625, 0.2911], ["Si", 0.375, 0.875, 0.2911], ["Si", 0.625, 0.125, 0.2911], ["Si", 0.875, 0.375, 0.2911], ["Si", 0.625, 0.625, 0.2911], ["Si", 0.875, 0.875, 0.2911], ["Si", 0.0, 0.0, 0.2495], ["Si", 0.25, 0.25, 0.2495], ["Si", 0.0, 0.5, 0.2495], ["Si", 0.25, 0.75, 0.2495], ["Si", 0.5, 0.0, 0.2495], ["Si", 0.75, 0.25, 0.2495], ["Si", 0.5, 0.5, 0.2495], ["Si", 0.75, 0.75, 0.2495], ["Si", 0.125, 0.375, 0.2079], ["Si", 0.375, 0.125, 0.2079], ["Si", 0.125, 0.875, 0.2079], ["Si", 0.375, 0.625, 0.2079], ["Si", 0.625, 0.375, 0.2079], ["Si", 0.875, 0.125, 0.2079], ["Si", 0.625, 0.875, 0.2079], ["Si", 0.875, 0.625, 0.2079], ["Si", 0.0, 0.25, 0.1664], ["Si", 0.25, 0.0, 0.1664], ["Si", 0.0, 0.75, 0.1664], ["Si", 0.25, 0.5, 0.1664], ["Si", 0.5, 0.25, 0.1664], ["Si", 0.75, 0.0, 0.1664], ["Si", 0.5, 0.75, 0.1664], ["Si", 0.75, 0.5, 0.1664], ["Si", 0.125, 0.125, 0.1248], ["Si", 0.375, 0.375, 0.1248], ["Si", 0.125, 0.625, 0.1248], ["Si", 0.375, 0.875, 0.1248], ["Si", 0.625, 0.125, 0.1248], ["Si", 0.875, 0.375, 0.1248], ["Si", 0.625, 0.625, 0.1248], ["Si", 0.875, 0.875, 0.1248], ["Si", 0.9973, 0.999, 0.0842], ["Si", 0.245, 0.2521, 0.0836], ["Si", 0.9979, 0.5002, 0.0833], ["Si", 0.2488, 0.7509, 0.0827], ["Si", 0.4999, 0.0026, 0.081], ["Si", 0.7438, 0.2501, 0.0811], ["Si", 0.4988, 0.5013, 0.0847], ["Si", 0.7455, 0.7567, 0.0841], ["Si", 0.1172, 0.3736, 0.0404], ["Si", 0.3705, 0.1314, 0.0408], ["Si", 0.1171, 0.8719, 0.0423], ["Si", 0.378, 0.6257, 0.0426], ["Si", 0.6104, 0.3744, 0.0405], ["Si", 0.8696, 0.1172, 0.0415], ["Si", 0.6235, 0.8739, 0.0383], ["Si", 0.8702, 0.6284, 0.0455], ["Si", 0.0155, 0.2172, 0.0016], ["Si", 0.2244, 0.0174, 0.0036], ["Si", 0.9799, 0.7555, 0.0005], ["Si", 0.2804, 0.4693, 0.0064], ["Si", 0.4326, 0.3075, 0.0024], ["Si", 0.7773, 0.9686, 0.997], ["Si", 0.5249, 0.7196, 0.9978], ["Si", 0.7331, 0.5177, 0.0049], ["La", 0.3548, 0.8698, 0.9111], ["O", 0.0203, 0.427, 0.5607], ["N", 0.311, 0.7867, 0.7013], ["O", 0.5748, 0.4011, 0.8086], ["O", 0.8952, 0.3441, 0.6258], ["Si", 0.9076, 0.8283, 0.8416], ["N", 0.0742, 0.0431, 0.6837], ["O", 0.281, 0.5222, 0.5203], ["N", 0.2667, 0.8893, 0.7823], ["O", 0.2564, 0.0258, 0.4991], ["O", 0.6423, 0.9636, 0.7876], ["Si", 0.1235, 0.9058, 0.8064], ["Si", 0.5226, 0.2791, 0.6451], ["O", 0.0249, 0.2176, 0.7501], ["O", 0.6135, 0.9581, 0.6047], ["N", 0.1251, 0.2349, 0.5211], ["O", 0.6109, 0.8686, 0.7124], ["O", 0.9509, 0.2323, 0.9563], ["Si", 0.5487, 0.9013, 0.7551], ["N", 0.4906, 0.0583, 0.466], ["Si", 0.4276, 0.2271, 0.908], ["N", 0.874, 0.9692, 0.821], ["O", 0.2712, 0.9537, 0.9625], ["O", 0.0564, 0.9851, 0.7686], ["O", 0.7026, 0.7753, 0.913], ["N", 0.5845, 0.6066, 0.4372], ["O", 0.2693, 0.373, 0.6292], ["Si", 0.835, 0.3258, 0.9456], ["O", 0.077, 0.097, 0.4503], ["O", 0.7944, 0.51, 0.4897], ["La", 0.5106, 0.281, 0.4867], ["Si", 0.1963, 0.5622, 0.4833], ["O", 0.3699, 0.9338, 0.6087], ["O", 0.0118, 0.8714, 0.6269], ["Si", 0.7166, 0.5382, 0.5312], ["N", 0.8726, 0.8498, 0.9774], ["O", 0.46, 0.9182, 0.5348], ["N", 0.8302, 0.4421, 0.9764], ["O", 0.4489, 0.0136, 0.7448], ["O", 0.2213, 0.6973, 0.9043], ["N", 0.7956, 0.7241, 0.8377], ["Si", 0.2789, 0.6675, 0.6692], ["O", 0.4722, 0.782, 0.7693], ["N", 0.0442, 0.6076, 0.7497], ["O", 0.2361, 0.1089, 0.7393], ["Si", 0.6326, 0.3694, 0.5675], ["La", 0.2581, 0.2195, 0.5858], ["O", 0.8235, 0.9502, 0.7344], ["Si", 0.7579, 0.8372, 0.7094], ["N", 0.7994, 0.7028, 0.7305], ["O", 0.5028, 0.742, 0.5798], ["O", 0.9691, 0.6683, 0.6721], ["Si", 0.9318, 0.489, 0.8852], ["O", 0.9531, 0.4916, 0.8368], ["La", 0.8568, 0.1254, 0.5453], ["O", 0.0591, 0.6807, 0.9663], ["O", 0.1745, 0.7024, 0.6341], ["Si", 0.8608, 0.2562, 0.7449], ["N", 0.0534, 0.7868, 0.827], ["O", 0.2748, 0.2368, 0.4573], ["Si", 0.7275, 0.6619, 0.8798], ["N", 0.0723, 0.4713, 0.4742], ["Si", 0.7552, 0.9417, 0.6207], ["N", 0.7834, 0.1641, 0.7767], ["Si", 0.8114, 0.3709, 0.472], ["O", 0.1247, 0.122, 0.9903], ["N", 0.244, 0.5305, 0.6951], ["Si", 0.8584, 0.7401, 0.5614], ["O", 0.9312, 0.7793, 0.5193], ["O", 0.4661, 0.381, 0.677], ["O", 0.2415, 0.5187, 0.9606], ["O", 0.6734, 0.2372, 0.5488], ["O", 0.4332, 0.1625, 0.6444], ["La", 0.942, 0.1153, 0.8678], ["O", 0.6303, 0.6161, 0.9871], ["Si", 0.1802, 0.539, 0.7421], ["Si", 0.0864, 0.0781, 0.7318], ["O", 0.6698, 0.248, 0.6508], ["O", 0.8522, 0.3966, 0.755], ["N", 0.1866, 0.4154, 0.7726], ["Si", 0.3229, 0.0315, 0.7713], ["Si", 0.8179, 0.2284, 0.6495], ["O", 0.8188, 0.8728, 0.5812], ["Si", 0.3428, 0.4574, 0.6611], ["O", 0.501, 0.3235, 0.8765], ["N", 0.7403, 0.0031, 0.9453], ["Si", 0.7932, 0.0079, 0.7799], ["N", 0.62, 0.5659, 0.8638], ["Si", 0.1795, 0.1461, 0.4831], ["O", 0.9037, 0.3087, 0.5057], ["Si", 0.9402, 0.6576, 0.7198], ["Si", 0.4893, 0.8877, 0.5845], ["Si", 0.8096, 0.8673, 0.9287], ["O", 0.5255, 0.1072, 0.913], ["O", 0.878, 0.3521, 0.8973], ["N", 0.8856, 0.3739, 0.4261], ["N", 0.5754, 0.4705, 0.5297], ["Si", 0.5108, 0.4659, 0.8509], ["O", 0.8417, 0.5908, 0.9041], ["Si", 0.0272, 0.7225, 0.6309], ["La", 0.4503, 0.6639, 0.5204], ["O", 0.3786, 0.8666, 0.4294], ["La", 0.7609, 0.5528, 0.7948], ["O", 0.4643, 0.7725, 0.957], ["O", 0.5247, 0.3509, 0.6008], ["O", 0.0695, 0.5149, 0.9052], ["O", 0.0938, 0.0909, 0.6037], ["La", 0.3143, 0.994, 0.6697], ["N", 0.7034, 0.2709, 0.4569], ["O", 0.2745, 0.6388, 0.7689], ["O", 0.3505, 0.1193, 0.8104], ["N", 0.8499, 0.0778, 0.6274], ["O", 0.3859, 0.5937, 0.643], ["O", 0.431, 0.2895, 0.9528], ["O", 0.9565, 0.8831, 0.4454], ["Si", 0.3274, 0.769, 0.7526], ["O", 0.9132, 0.8847, 0.8927], ["O", 0.8599, 0.224, 0.6964], ["N", 0.7652, 0.457, 0.5731], ["Si", 0.043, 0.3635, 0.5154], ["N", 0.2412, 0.6811, 0.4583], ["O", 0.7076, 0.2455, 0.9448], ["O", 0.3717, 0.513, 0.8472], ["N", 0.3005, 0.1626, 0.891], ["La", 0.594, 0.201, 0.8186], ["Si", 0.4068, 0.0345, 0.5085], ["O", 0.727, 0.1366, 0.8734], ["O", 0.7303, 0.6812, 0.5433], ["O", 0.7759, 0.8565, 0.6602], ["Si", 0.8615, 0.8577, 0.4827], ["Si", 0.11, 0.2982, 0.7858], ["O", 0.7487, 0.7768, 0.4643], ["Si", 0.9079, 0.4663, 0.5923], ["O", 0.413, 0.1595, 0.5363], ["O", 0.4077, 0.3992, 0.4267], ["Si", 0.0114, 0.021, 0.6375], ["Si", 0.6736, 0.1215, 0.9197], ["O", 0.8176, 0.9878, 0.5003], ["N", 0.9378, 0.6394, 0.5944], ["Si", 0.1493, 0.6078, 0.9353], ["La", 0.1717, 0.5806, 0.8358], ["O", 0.1642, 0.0022, 0.8451], ["Si", 0.2361, 0.1402, 0.8468], ["N", 0.116, 0.2263, 0.8293]]}, "definitions": "The barrier for holes is the channel's valence edge less the insulator's, and that for electrons is the insulator's conduction edge less the channel's. By our own rule, the glass's valence edge passes over one filled level for every 20 anions, which in oxides usually puts it 0.2 to 0.7 eV under the highest, and with nitrogen can put it further. Its conduction edge passes over up to as many empty levels that are spread over fewer than ten atoms.", "run_times": ["r²SCAN and HSE06 on the channel's crystal in our DFT code (8 atoms): 26 s on 16 vCPUs (Intel Xeon).", "melt, quench and vibrations of the glass with PET-MAD, 6 runs (114 atoms): 2,198 to 2,307 s each on 4 vCPUs (AMD EPYC).", "r²SCAN relaxation of the glass in our DFT code, 6 runs (114 atoms): 199 to 964 s each on 16 vCPUs (AMD EPYC, Intel Xeon).", "levels of the glass in our DFT code, once with HSE06 and twice with dielectric-dependent PBE0, 6 runs (114 atoms): 216 to 518 s each on 16 vCPUs (AMD EPYC, Intel Xeon).", "melt and quench of the insulator on the channel with PET-MAD, 10 runs (232 atoms): 568 to 1,410 s each on 16 vCPUs (AMD EPYC, Intel Xeon).", "r²SCAN relaxation of the stack in our DFT code, 10 runs (232 atoms): 103 to 299 s each on 16 vCPUs (AMD EPYC, Intel Xeon)."]}